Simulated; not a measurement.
{"formula": "LaOCl", "space_group": "P4/nmm", "property": "relaxed structure and ground state", "method": {"name": "r²SCAN+rVV10", "program": "dft", "in_general": "The crystal is relaxed with density functional theory in a plane-wave PAW code, using r²SCAN+rVV10, with spin. That is r²SCAN, a meta-GGA functional, with the nonlocal rVV10 term for dispersion forces. DFT starts from a learned potential's guess (PET-MAD or PET-OMat) where that lies near the starting structure, and from the starting structure too where the guess goes far. A few collinear magnetic orders are tried wherever a moment survives, and the relaxation keeps the starting symmetry unless such an order lowers it. All this is at 0 K, for perfectly ordered crystals, without zero-point energy, spin–orbit coupling or a Hubbard U."}, "values": {"volume_Å3_per_atom": 19.34, "density_g_per_cm3": 5.45, "formation_energy_eV_per_atom": -3.585, "cohesive_energy_eV_per_atom": 6.38, "band_gap_eV": 4.47, "least_direct_gap_eV": 4.48, "magnetic_order": "none"}, "structure": {"origin_choice": 2, "cell": {"a": 4.102, "c": 6.896}, "sites": [["La", "2c", 0.25, 0.25, 0.1758], ["O", "2a", 0.75, 0.25, 0], ["Cl", "2c", 0.25, 0.25, 0.6312]], "relaxed_in": "r²SCAN+rVV10", "starting_structure": "a measured one from the Crystallography Open Database", "before_relaxation": {"space_group": "P4/nmm", "origin_choice": 2, "cell": {"a": 4.12, "c": 6.883}, "sites": [["La", "2c", 0.25, 0.25, 0.1756], ["O", "2a", 0.75, 0.25, 0], ["Cl", "2c", 0.25, 0.25, 0.6299]]}}, "measured": ["Measured at 293 K: a = 4.120 Å and c = 6.883 Å (Maslen et al., Acta Crystallographica B, 1996; COD 2101549). The relaxed volume is 0.7% smaller. In the measured cell, the relaxed fractional coordinates put every atom within 0.01 Å of its measured place."], "notes_on_the_results": {"notes": ["Relaxed LaOCl: space group P4/nmm, 6 atoms in the primitive cell, 19.34 Å³ per atom, 5.45 g/cm³", "Neighbours: La has 4 O at 2.38 Å and 5 Cl (1 at 3.14 and 4 at 3.19 Å) [1 more Cl at 3.76 Å]. O has 4 La at 2.38 Å. Cl has 5 La (1 at 3.14 and 4 at 3.19 Å). The shortest La–La distance is 3.78 Å.", "Formation energy: −3.585 eV per atom, from double hcp La (space group P6_3/mmc), O₂ molecules and Cl₂ molecules.", "Magnetism: no moments survive from a start with parallel spins.", "Band gap (r²SCAN+rVV10): 4.47 eV, indirect, from a point near k = (0.23, 0, 0.5) to Γ. The least direct gap is 4.48 eV, at Γ. Here k is in the reciprocal axes of the conventional cell."]}, "run_times": {"this_calculation": ["r²SCAN+rVV10 single point, 2 runs (6 atoms): 4 s (72 k-points, spin-polarised) and 8 s (384 k-points) on 4 vCPUs.", "r²SCAN+rVV10 relaxation (6 atoms, 72 k-points, 6 steps): 5 s on 4 vCPUs (AMD EPYC).", "r²SCAN+rVV10 single point with band energies, 2 runs (6 atoms, 72 k-points): 3 s (bands at 10 k-points) and 4 s (bands at 63 k-points) on 4 vCPUs (AMD EPYC).", "Together these used 96 vCPU-seconds."]}}